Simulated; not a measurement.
{"material": "amorphous SiO₂/largely crystalline HfO₂ with an oxide layer of Pr, at 3.6×10¹⁴ cations/cm²", "family": "thinner and thicker dipole layers between amorphous silica and largely crystalline hafnia", "design": {"dopant": "Pr", "codopant": null, "share": 50, "cations": 4}, "added_cations_1e14_per_cm2": {"Pr": 3.63}, "method": "Learned potentials made this structure. NEP89 quenched the two films, and PET-MAD relaxed them, and then, with every mass set to 25 u, melted the middle of the stack at 5000 K, held it at 3200 K for 4.5 ps, cooled it to 1400 K in 9 ps and then to 100 K, and relaxed it. r²SCAN in our DFT code at 500 eV (PAW, Γ point, dipole correction) then relaxed it for up to 12 steps, towards 0.12 eV/Å. Atoms tagged 0 stayed where the potentials put them, and those tagged 2 moved as one body. The undoped stacks' and crystalline oxides' values were calculated beforehand in our DFT code, with the same PAW files. A threshold shift is the vacuum step of a blank, which is the same stack with a layer of HfO₂, less this stack's. The learned potential is poor for open 4f shells, so it melted La in place of Pr, and only the DFT relaxation tells the two apart. There Pr is trivalent, with its 4f electrons held in the core, so their levels are left out of the gap. The blank's layer has as many cations as this one. What HSE06 adds to the blank is taken from a blank with eight. No cell was tested for whether bonds still join the silica to the hafnia.", "check_against_measurements": "At this dose the method failed its check. With La, Al and Y, mean shifts from the blank were 0.165 V off, where predicting no shift gives 0.166, though the three came out in the measured order. From the stack with no layer, which wasn't the check's zero, they were 0.05 V off. The measured values were interpolated or scaled from other doses, and the other elements and quantities are unchecked at this one. No measured shift was compared for Pr.", "limits": "There is no silicon channel, gate metal or fixed charge, and the layer was put at the interface by hand. The potentials have no explicit long-range electrostatics. PET-MAD's energies favour large dipoles more than r²SCAN's do, so it probably exaggerates differences between layers. The slab's free faces can set its gap. The melt's height is fixed by an assumed volume for each oxide, which the added thickness mostly repeats.", "note": "This is one small glass. Its step scatters from glass to glass by 0.6 to 1.2 V, depending on the layer, so only the mean of many is a prediction. A state's shares are as our DFT code divides it among the atoms, and another division would give other shares.", "caution": "Some of these results are doubtful; see the notes after them.", "zero_of_the_shifts": "The blank only adds HfO₂ to HfO₂, which should shift nothing, yet its vacuum step lies 0.21 ± 0.05 V from that of the stack with no layer, for an unknown cause. So the zero of these shifts is unsure by about that much, and those from the blank were mostly more negative than the measured ones.", "threshold_shift_of_all_cells_V": {"mean": -0.309, "standard_error": 0.072, "cells": 127, "mean_from_the_stack_with_no_layer": -0.095}, "r2SCAN": {"vacuum_step_hafnia_less_silica_eV": -2.28, "slab_gap_eV": 3.311, "highest_filled_state_shares": {"O": 0.96, "Si": 0.01, "Hf": 0.01, "Pr": 0.02}, "lowest_empty_state_shares": {"O": 0.4, "Si": 0.0, "Hf": 0.6, "Pr": 0.0}, "threshold_shift_V": -0.037, "largest_force_left_eV_per_angstrom": 0.113, "dopants": {"Pr": {"effective_coordination_number": 5.31, "oxygen_bond_angstrom": 2.438, "share_of_its_oxygens_on_Si": 0.61, "share_of_its_oxygens_on_Hf": 0.44}}, "Si_O_Si_bridges": 40, "oxygens_on_one_Si": 16, "O_O_bonds": 0}, "structure_from_the_learned_potentials": {"cell_angstrom": [10.5, 10.5, 28.0], "elements": "O O Si O Si O O O O O Si Si O O O O O O O Si O O Si O O O O O Si O O O O Si O Si O Si O O Si O O O Si O O O Si O Si Si Si Si Si O O O O O O O O O Si Si Si Si O Si O Si Hf O O O Hf Hf O O O O O O Hf Hf O O O O O O O O O O O O O O O Hf Hf O O Hf Hf O O Hf Hf O O O Hf O O Hf Hf Hf O Hf O O O O O Hf O O Hf Hf O Hf O O O O Hf Hf O O Hf Hf Pr O O Pr O Pr O Pr O O", "tags": "0001001101111000001110110011010100000101011001001011111111001111100000001122122121212221211112212222221121111222212211221121211222112111121211121111111111", "positions_angstrom": [[3.497, 2.172, 6.304], [4.709, 10.22, 8.631], [0.591, 2.062, 8.666], [7.533, 2.601, 9.533], [2.102, 1.363, 6.314], [1.678, 7.81, 5.207], [0.801, 2.071, 10.24], [10.038, 8.993, 11.67], [9.574, 1.588, 8.323], [8.555, 0.344, 10.511], [6.792, 4.021, 9.807], [9.159, 5.175, 11.417], [5.507, 3.796, 10.751], [1.025, 2.388, 5.649], [9.637, 4.157, 6.397], [4.038, 8.484, 5.858], [7.383, 0.137, 8.273], [5.687, 0.768, 6.464], [4.607, 8.46, 10.809], [4.139, 4.491, 11.285], [9.97, 6.106, 10.39], [10.448, 8.305, 8.939], [4.68, 1.0, 9.678], [7.726, 4.95, 10.76], [1.365, 6.654, 7.587], [8.922, 6.267, 8.018], [8.2, 8.083, 10.035], [2.301, 7.754, 9.855], [2.509, 8.99, 5.964], [1.106, 2.435, 15.54], [2.26, 10.498, 5.439], [3.162, 1.027, 10.32], [4.19, 7.248, 8.235], [8.236, 1.189, 9.141], [9.948, 6.637, 5.672], [6.011, 10.142, 7.606], [7.526, 5.428, 5.978], [3.899, 7.386, 9.878], [5.747, 3.474, 6.379], [9.91, 0.595, 13.271], [4.978, 2.168, 6.919], [9.354, 5.791, 12.977], [9.736, 3.718, 11.972], [4.911, 2.234, 8.562], [9.001, 5.64, 6.526], [7.531, 9.365, 12.375], [5.216, 6.1, 6.339], [1.629, 1.094, 7.863], [10.098, 4.367, 13.465], [0.963, 3.523, 8.026], [4.507, 7.785, 15.918], [9.351, 7.171, 9.302], [0.182, 9.672, 13.021], [2.239, 2.219, 10.95], [10.155, 2.943, 16.01], [4.085, 5.951, 10.629], [4.083, 4.328, 12.938], [2.892, 3.664, 10.655], [6.573, 4.87, 8.432], [2.074, 9.091, 7.517], [3.161, 0.796, 16.921], [5.58, 0.851, 10.997], [6.394, 1.124, 17.134], [1.819, 9.786, 13.029], [8.532, 9.291, 11.105], [6.244, 4.941, 6.825], [4.938, 7.596, 6.867], [1.471, 7.997, 8.512], [6.199, 8.6, 7.139], [1.042, 6.544, 5.988], [1.518, 5.007, 5.704], [0.704, 3.779, 6.424], [8.202, 10.484, 16.938], [4.627, 0.819, 19.298], [6.347, 6.628, 20.978], [9.847, 4.106, 20.788], [6.257, 2.068, 18.888], [8.097, 5.513, 21.27], [8.093, 9.392, 22.724], [8.076, 8.918, 18.335], [6.347, 4.104, 20.786], [8.223, 0.92, 19.124], [2.847, 6.628, 20.98], [6.311, 4.654, 16.544], [4.596, 5.514, 21.27], [1.095, 0.266, 21.256], [8.1, 6.953, 22.79], [4.534, 2.934, 18.025], [9.846, 1.385, 20.97], [1.134, 2.646, 18.802], [7.681, 10.159, 15.109], [6.12, 2.642, 14.538], [4.859, 5.934, 19.008], [4.594, 9.393, 22.728], [4.597, 6.953, 22.793], [7.821, 3.413, 18.678], [6.344, 9.356, 20.775], [4.595, 4.139, 22.739], [9.847, 6.631, 20.968], [4.595, 1.698, 22.785], [9.847, 9.359, 20.773], [6.348, 8.103, 22.361], [4.265, 4.864, 17.375], [2.568, 5.588, 17.904], [2.847, 9.354, 20.774], [8.092, 5.158, 17.353], [9.64, 2.526, 18.859], [9.909, 4.047, 17.214], [3.834, 3.614, 15.621], [1.096, 5.514, 21.269], [9.847, 8.101, 22.355], [1.097, 4.14, 22.741], [1.096, 1.697, 22.787], [3.157, 8.147, 16.839], [2.847, 8.102, 22.361], [2.846, 1.38, 20.969], [10.166, 9.748, 16.928], [4.799, 1.823, 15.918], [9.847, 2.847, 22.368], [6.346, 2.846, 22.367], [3.648, 1.202, 14.431], [2.486, 3.041, 14.137], [8.095, 4.139, 22.743], [9.354, 1.748, 16.827], [2.845, 4.104, 20.785], [4.599, 8.439, 19.173], [6.721, 5.958, 13.789], [4.595, 0.264, 21.254], [1.092, 6.952, 22.791], [6.346, 1.381, 20.972], [5.567, 4.688, 14.513], [2.712, 1.438, 18.691], [8.096, 1.697, 22.789], [2.99, 7.36, 18.737], [1.13, 0.043, 19.151], [7.823, 6.161, 19.039], [1.01, 7.602, 18.954], [1.095, 9.392, 22.727], [10.233, 8.998, 18.728], [8.096, 0.267, 21.255], [2.094, 2.029, 12.512], [8.696, 6.556, 16.208], [6.37, 7.76, 18.822], [2.846, 2.846, 22.364], [7.775, 1.103, 13.191], [5.882, 7.894, 16.831], [4.38, 6.153, 15.617], [4.111, 9.906, 12.43], [1.142, 4.506, 13.784], [1.905, 9.826, 15.485], [9.351, 3.515, 14.666], [8.191, 7.724, 14.382], [4.336, 8.767, 14.651], [10.423, 8.723, 14.32]]}, "structure_after_r2SCAN": {"cell_angstrom": [10.5, 10.5, 28.0], "elements": "O O Si O Si O O O O O Si Si O O O O O O O Si O O Si O O O O O Si O O O O Si O Si O Si O O Si O O O Si O O O Si O Si Si Si Si Si O O O O O O O O O Si Si Si Si O Si O Si Hf O O O Hf Hf O O O O O O Hf Hf O O O O O O O O O O O O O O O Hf Hf O O Hf Hf O O Hf Hf O O O Hf O O Hf Hf Hf O Hf O O O O O Hf O O Hf Hf O Hf O O O O Hf Hf O O Hf Hf Pr O O Pr O Pr O Pr O O", "tags": "0001001101111000001110110011010100000101011001001011111111001111100000001122122121212221211112212222221121111222212211221121211222112111121211121111111111", "positions_angstrom": [[3.497, 2.172, 6.304], [4.709, 10.22, 8.631], [0.591, 2.062, 8.666], [7.55, 2.603, 9.54], [2.102, 1.363, 6.314], [1.678, 7.81, 5.207], [0.812, 2.025, 10.234], [10.045, 8.972, 11.615], [9.574, 1.588, 8.323], [8.564, 0.347, 10.506], [6.826, 4.032, 9.797], [9.222, 5.204, 11.376], [5.536, 3.814, 10.724], [1.025, 2.388, 5.649], [9.637, 4.157, 6.397], [4.038, 8.484, 5.858], [7.383, 0.137, 8.273], [5.687, 0.768, 6.464], [4.698, 8.408, 10.761], [4.144, 4.481, 11.21], [10.007, 6.138, 10.348], [10.448, 8.305, 8.939], [4.702, 1.004, 9.666], [7.782, 4.93, 10.757], [1.365, 6.654, 7.587], [8.922, 6.267, 8.018], [8.184, 8.083, 9.992], [2.313, 7.79, 9.855], [2.509, 8.99, 5.964], [1.27, 2.471, 15.43], [2.26, 10.498, 5.439], [3.203, 1.001, 10.363], [4.19, 7.248, 8.235], [8.236, 1.189, 9.141], [9.948, 6.637, 5.672], [6.011, 10.142, 7.606], [7.526, 5.428, 5.978], [3.9, 7.384, 9.86], [5.747, 3.474, 6.379], [10.003, 0.617, 13.159], [4.978, 2.168, 6.919], [9.455, 5.836, 12.925], [9.892, 3.784, 11.889], [4.911, 2.234, 8.562], [9.001, 5.64, 6.526], [7.536, 9.354, 12.318], [5.216, 6.1, 6.339], [1.629, 1.094, 7.863], [10.253, 4.434, 13.376], [0.963, 3.523, 8.026], [4.626, 7.837, 15.735], [9.35, 7.183, 9.275], [0.256, 9.696, 12.914], [2.246, 2.193, 10.939], [10.319, 2.993, 15.869], [4.037, 5.933, 10.578], [4.133, 4.344, 12.863], [2.918, 3.62, 10.597], [6.573, 4.87, 8.432], [2.074, 9.091, 7.517], [3.319, 0.865, 16.74], [5.637, 0.862, 10.961], [6.584, 1.191, 16.937], [1.892, 9.817, 12.9], [8.539, 9.276, 11.056], [6.244, 4.941, 6.825], [4.938, 7.596, 6.867], [1.471, 7.997, 8.512], [6.199, 8.6, 7.139], [1.042, 6.544, 5.988], [1.518, 5.007, 5.704], [0.704, 3.779, 6.424], [8.384, 10.544, 16.754], [4.795, 0.897, 19.095], [6.516, 6.763, 20.778], [10.016, 4.24, 20.588], [6.44, 2.139, 18.68], [8.266, 5.648, 21.07], [8.262, 9.527, 22.523], [8.254, 8.988, 18.14], [6.516, 4.239, 20.586], [8.402, 0.984, 18.945], [3.016, 6.762, 20.779], [6.486, 4.742, 16.363], [4.765, 5.649, 21.07], [1.264, 0.4, 21.055], [8.269, 7.088, 22.59], [4.719, 3.019, 17.881], [10.015, 1.52, 20.77], [1.318, 2.763, 18.638], [7.811, 10.17, 14.965], [6.302, 2.69, 14.356], [5.028, 6.029, 18.822], [4.763, 9.528, 22.527], [4.766, 7.087, 22.593], [8.001, 3.475, 18.52], [6.513, 9.491, 20.574], [4.764, 4.274, 22.539], [10.016, 6.766, 20.768], [4.763, 1.832, 22.584], [10.016, 9.494, 20.572], [6.516, 8.238, 22.16], [4.449, 4.927, 17.196], [2.745, 5.654, 17.725], [3.016, 9.489, 20.573], [8.265, 5.22, 17.183], [9.829, 2.596, 18.694], [10.081, 4.111, 17.056], [4.025, 3.641, 15.495], [1.264, 5.648, 21.068], [10.016, 8.236, 22.155], [1.266, 4.274, 22.54], [1.265, 1.832, 22.586], [3.282, 8.215, 16.653], [3.016, 8.237, 22.16], [3.015, 1.515, 20.768], [10.386, 9.831, 16.753], [4.97, 1.851, 15.719], [10.016, 2.982, 22.168], [6.515, 2.981, 22.166], [3.823, 1.252, 14.236], [2.63, 3.125, 14.025], [8.264, 4.274, 22.542], [9.512, 1.806, 16.672], [3.014, 4.238, 20.584], [4.762, 8.513, 18.991], [6.833, 6.018, 13.584], [4.764, 0.399, 21.054], [1.261, 7.087, 22.59], [6.515, 1.515, 20.772], [5.726, 4.741, 14.339], [2.882, 1.537, 18.493], [8.265, 1.832, 22.588], [3.152, 7.424, 18.542], [1.278, 0.158, 18.958], [7.988, 6.233, 18.865], [1.187, 7.694, 18.812], [1.264, 9.527, 22.526], [10.403, 9.08, 18.55], [8.265, 0.402, 21.054], [2.054, 2.082, 12.499], [8.847, 6.639, 16.078], [6.52, 7.831, 18.612], [3.015, 2.981, 22.164], [7.84, 1.114, 13.024], [6.007, 7.954, 16.634], [4.519, 6.208, 15.436], [4.185, 9.901, 12.327], [1.286, 4.607, 13.722], [2.02, 9.874, 15.32], [9.498, 3.557, 14.547], [8.315, 7.782, 14.224], [4.452, 8.823, 14.48], [10.53, 8.744, 14.213]]}, "notes_on_the_results": {"known_limit": "Where our DFT code holds a lanthanide's 4f shell in the core, it uses pslibrary's PAW files with an added f projector. That projector was set by agreement with VASP, so a repeat in VASP isn't wholly independent. "}, "run_times": ["melt and quench of 2 cells with the learned potential PET-MAD, 64 runs (154 atoms): 2,975 to 7,373 s each on 4 vCPUs (AMD EPYC, Intel Xeon).", "r²SCAN relaxation in our DFT code, 128 runs (154 atoms): 126 to 710 s each on 16 vCPUs (AMD EPYC, Intel Xeon).", "HSE06 single point in our DFT code, 4 runs (154 atoms): 412 to 942 s each on 16 vCPUs (AMD EPYC, Intel Xeon)."]}